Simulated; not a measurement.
{"series": "Selective deposition: TiCl₄ [titanium tetrachloride], with no inhibitor, on two surfaces. The first is each member in turn, and the second is amorphous TiO₂ with 4.1 OH per nm²", "what_changes": "the first surface", "about": "These values are gathered from the members' own records, and the series may have further members that aren't given here. A pair of members is compared in the methods that have both. The methods disagree on it if two put it in opposite orders, each by more than any stated margin, and it's otherwise too close to tell if one is within that margin. Signs are counted likewise. A percentage is null where the mean size is within the margin. Agreement between methods doesn't show that they're right.", "quantities": [{"quantity": "log₁₀ of the precursor's uptake on the first surface over that on the second, at 250 °C", "methods_and_checks": ["Plane-wave PAW DFT, on periodic slabs. Learned potentials quenched any glass and proposed the poses and paths, and r²SCAN+rVV10 refined the lowest, so it gives the structures, bond lengths and charges. The other functionals' energies are single points on those structures, with hybrids only where the slab has a gap. A lower pose or path may exist, and only a few sorts of first reaction were searched. Rates are by transition-state theory, with the precursor at 10 Pa, and some vibrations only estimated. They can't exceed the collisions, so methods that reach that limit agree whatever their barriers. The precursor's uptake is how often an empty site gains it for at least a second. Where the bound molecule stays that long, every collision is assumed to count, less any that a calculated saddle before that state turns back. Otherwise it's the collisions times the chance of its likeliest reaction that leaves its central atom there. It has a range where a product can fall back or carry that atom off, or where the whole molecule, if it ignored its neighbours, would fill most sites but leaves within a second, as the further step that uses that state up takes a second or no time. Where r²SCAN+rVV10 has a by-product leave within that second, its calculated exit is the further step, and gives no range. A method that gives a member such a range has no value for it, so the tallies leave it out, and can overstate the agreement. An H that splits off on a metal is assumed not to return. rev-vdW-DF2 and optB88-vdW are close kin, so their agreement shows little. A star marks what is bound to the surface, and ·H a molecule or ligand that has taken up a hydrogen. This method's transition states missed our check against measurements: r²SCAN+rVV10 put 18 of 19, mostly of small molecules on silicon and metals, lower against the gas than experiments do, and was off by 0.38 eV on average (76% of their mean size, or 3.7 decades in a rate at 250 °C), and rev-vdW-DF2 by 0.30 eV (59%). A second check judged r²SCAN+rVV10's mean errors by pass marks that we fixed beforehand. Its measurements are mostly of small molecules, and its desorptions mostly of weakly bound ones, near 200 K. The 55 free-energy barriers to desorption from metals were 22% off, mostly too high, which passes, but is no better than guessing one value for all (rev-vdW-DF2 was 30% off, mostly too low, and misses). Without Au and Ag r²SCAN+rVV10's error is 32%, which would miss. The 31 on bare oxides and graphite were 18% off, which passes (rev-vdW-DF2 was 29% off, and misses). The 20 prefactors of desorption were 1.5 decades off, mostly too high, which only just passes, but is no better than guessing one value for all. The 16 free-energy barriers to a first reaction on metals were 26% off, mostly too low, which misses (rev-vdW-DF2 was 26% off, mostly too low, and misses). The 14 free-energy barriers to a layer's decomposition on metals were 51% off, mostly too high, which misses, and is no better than guessing one value for all (rev-vdW-DF2 was 50% off, and misses). The worst was four times too high, in a perfect layer that left its fragments no free site, and 3 more layers gave no value. The 10 chances that a precursor reacts at a collision were 4.2 decades off, too high in 8, which misses, and is no better than guessing one value for all (rev-vdW-DF2 was 4.0 decades off, too high in 8, and misses). About half of those references are our estimates from the dose that saturates a face, whereas the calculation is for its best site. The 12 chances that H₂ or CH₄ reacts at a collision with a metal were 1.6 decades off, too high in 12, which passes (rev-vdW-DF2 was 1.0 decades off, too high in 10, and passes). The 43 full layers' densities were 27% off, which misses. On metals the outcome was right for 42 of 43 molecules that react on heating, and 18 of 27 that leave whole, which misses. Another 5 of its slowest cases hadn't ended. No rate was checked for a precursor of Mo, Ru or Hf, on a native oxide, or for any precursor on a layer. Such calculations failed our test of whether they predict a measured selectivity. A kinetic rule, which we fixed beforehand, turned their energies into a call of growth on one surface, on the other, or with no selectivity. It was right for 22 of 50 published cases (44%), where always saying “no selectivity” is right for 25. Of the 25 selective cases it got 6 and had 3 backwards, and it called 9 of the other 25 selective. Where all the functionals agreed it was right for 19 of 38. On 24 further cases it got 11, as does that same guess. This tests the slabs, the energies and that rule together, and says nothing of any one energy's accuracy. The simpler comparisons of rates that are given here weren't tested themselves, and neither they nor the methods' agreement should be read as a forecast of whether or where a film grows. Each surface is one small, ideal patch, which is taken to stay as it is. A rate is that of the most reactive site that was found, however scarce, so a face with few such sites can seem as reactive as one with many. Steps, grain boundaries, dirt, later reactions, the precursor's decomposition in the gas and the growth of nuclei are left out, so a ratio of first steps' rates isn't a film's selectivity."], "members": [{"member": "Cu₂O(100) with 5.6 bridging OH per nm² (a model of copper's native oxide)", "note": "By r²SCAN+rVV10, on oxidised Cu the precursor is taken up by reacting (O–H* + TiCl₄ → O–TiCl₃* + HCl), at about 10^4 s⁻¹. On TiO₂ the precursor is taken up by reacting (O–H* + TiCl₄ → O–TiCl₃* + HCl), at about 10^4 s⁻¹. On TiO₂ part of that reaction's way has no calculated top, so the rate may be too high. Its calculated uptake is within tenfold on the two by all 4 methods. It's over 1 s⁻¹ on both by all 4 methods. Its binding on oxidised Cu has these doubts. The face has rearranged under the bound molecule, in that 1 of its Cu–O bonds parted. The binding includes that, and no barrier to it was searched for. Its reaction on oxidised Cu has these doubts. Bonds other than its own changed too, and the energies include that. Its binding on TiO₂ has these doubts. The bound molecule has a bond far longer than in the gas (Ti–Cl, by 22%), so it's only loosely called whole. Its reaction on TiO₂ has these doubts. One of its bonds parts where no saddle was located, so its saddle is that of another stage.", "r²SCAN+rVV10": 0.0, "rev-vdW-DF2": -0.6, "optB88-vdW": 0.0, "HSE06-D3(BJ)": 0.0}, {"member": "TiN(111), with a full layer of O in the places of the next N, and H on one O in three", "note": "By r²SCAN+rVV10, on oxidised TiN the precursor is taken up by reacting (O–H* + TiCl₄ → O–TiCl₃* + HCl), at about 10^4 s⁻¹. On TiO₂ the precursor is taken up by reacting (O–H* + TiCl₄ → O–TiCl₃* + HCl), at about 10^4 s⁻¹. On TiO₂ part of that reaction's way has no calculated top, so the rate may be too high. Its calculated uptake is within tenfold on the two by r²SCAN+rVV10 and optB88-vdW, but at least tenfold faster on TiO₂ by rev-vdW-DF2. It's over 1 s⁻¹ on both by all 3 methods. Its reaction on oxidised TiN has these doubts. Its binding on TiO₂ has these doubts. The bound molecule has a bond far longer than in the gas (Ti–Cl, by 22%), so it's only loosely called whole. Its reaction on TiO₂ has these doubts. One of its bonds parts where no saddle was located, so its saddle is that of another stage. Our oxidised TiN ends in a closed, ordered layer, in which each O is bonded to three Ti, with no terminal OH or open Ti. In r²SCAN+rVV10 at 250 °C, eight inhibitors reacted 3 to 26 decades more slowly on it than on our amorphous TiO₂, so a real, disordered oxide on TiN may be far more reactive.", "r²SCAN+rVV10": -0.7, "rev-vdW-DF2": -1.8, "optB88-vdW": -0.2}, {"member": "a disordered RuO₂ layer on Ru(0001), with 3.8 OH per nm² (a model of ruthenium's native oxide)", "note": "By r²SCAN+rVV10, on oxidised Ru the precursor binds by 2.2 eV and stays, and is assumed to be taken up at every collision, which is an upper limit, as any barrier on its way in is left out. On TiO₂ the precursor is taken up by reacting (O–H* + TiCl₄ → O–TiCl₃* + HCl), at about 10^4 s⁻¹. On TiO₂ part of that reaction's way has no calculated top, so the rate may be too high. Its calculated uptake is within tenfold on the two by all 3 methods. It's over 1 s⁻¹ on both by all 3 methods. Its binding on TiO₂ has these doubts. The bound molecule has a bond far longer than in the gas (Ti–Cl, by 22%), so it's only loosely called whole. Its reaction on TiO₂ has these doubts. One of its bonds parts where no saddle was located, so its saddle is that of another stage.", "r²SCAN+rVV10": 0.0, "rev-vdW-DF2": 0.0, "optB88-vdW": 0.0}, {"member": "bare Co(0001)", "note": "By r²SCAN+rVV10, on Co(0001) the precursor binds by 2.7 eV and stays, and is assumed to be taken up at every collision, which is an upper limit, as any barrier on its way in is left out. On TiO₂ the precursor is taken up by reacting (O–H* + TiCl₄ → O–TiCl₃* + HCl), at about 10^4 s⁻¹. On TiO₂ part of that reaction's way has no calculated top, so the rate may be too high. Its calculated uptake is within tenfold on the two by all 3 methods. It's over 1 s⁻¹ on both by all 3 methods. Its binding on TiO₂ has these doubts. The bound molecule has a bond far longer than in the gas (Ti–Cl, by 22%), so it's only loosely called whole. Its reaction on TiO₂ has these doubts. One of its bonds parts where no saddle was located, so its saddle is that of another stage.", "r²SCAN+rVV10": 0.0, "rev-vdW-DF2": 0.0, "optB88-vdW": 0.0}, {"member": "bare Mo(110)", "note": "By r²SCAN+rVV10, on Mo(110) the precursor binds by 4.0 eV and stays, and is assumed to be taken up at every collision, which is an upper limit, as any barrier on its way in is left out. On Mo(110) its bound state already has a bond far longer than in the gas, and so is partly reacted. On TiO₂ the precursor is taken up by reacting (O–H* + TiCl₄ → O–TiCl₃* + HCl), at about 10^4 s⁻¹. On TiO₂ part of that reaction's way has no calculated top, so the rate may be too high. Its calculated uptake is within tenfold on the two by all 3 methods. It's over 1 s⁻¹ on both by all 3 methods. Its binding on Mo(110) has these doubts. The bound molecule has a bond far longer than in the gas (Ti–Cl, by 23%), so it's only loosely called whole. Its binding on TiO₂ has these doubts. The bound molecule has a bond far longer than in the gas (Ti–Cl, by 22%), so it's only loosely called whole. Its reaction on TiO₂ has these doubts. One of its bonds parts where no saddle was located, so its saddle is that of another stage.", "r²SCAN+rVV10": 0.0, "rev-vdW-DF2": 0.0, "optB88-vdW": 0.0}, {"member": "bare Ru(0001)", "note": "By r²SCAN+rVV10, on Ru(0001) the precursor binds by 3.5 eV and stays, and is assumed to be taken up at every collision, which is an upper limit, as any barrier on its way in is left out. On TiO₂ the precursor is taken up by reacting (O–H* + TiCl₄ → O–TiCl₃* + HCl), at about 10^4 s⁻¹. On TiO₂ part of that reaction's way has no calculated top, so the rate may be too high. Its calculated uptake is within tenfold on the two by all 3 methods. It's over 1 s⁻¹ on both by all 3 methods. Its binding on TiO₂ has these doubts. The bound molecule has a bond far longer than in the gas (Ti–Cl, by 22%), so it's only loosely called whole. Its reaction on TiO₂ has these doubts. One of its bonds parts where no saddle was located, so its saddle is that of another stage.", "r²SCAN+rVV10": 0.0, "rev-vdW-DF2": 0.0, "optB88-vdW": 0.0}, {"member": "bare TiN(100)", "note": "By r²SCAN+rVV10, on TiN(100) the precursor binds by 4.4 eV and stays, and is assumed to be taken up at every collision, which is an upper limit, as any barrier on its way in is left out. On TiO₂ the precursor is taken up by reacting (O–H* + TiCl₄ → O–TiCl₃* + HCl), at about 10^4 s⁻¹. On TiO₂ part of that reaction's way has no calculated top, so the rate may be too high. Its calculated uptake is within tenfold on the two by all 3 methods. It's over 1 s⁻¹ on both by all 3 methods. Its binding on TiO₂ has these doubts. The bound molecule has a bond far longer than in the gas (Ti–Cl, by 22%), so it's only loosely called whole. Its reaction on TiO₂ has these doubts. One of its bonds parts where no saddle was located, so its saddle is that of another stage.", "r²SCAN+rVV10": 0.0, "rev-vdW-DF2": 0.0, "optB88-vdW": 0.0}, {"member": "bare W(110)", "note": "By r²SCAN+rVV10, on W(110) the precursor binds by 3.8 eV and stays, and is assumed to be taken up at every collision, which is an upper limit, as any barrier on its way in is left out. On TiO₂ the precursor is taken up by reacting (O–H* + TiCl₄ → O–TiCl₃* + HCl), at about 10^4 s⁻¹. On TiO₂ part of that reaction's way has no calculated top, so the rate may be too high. Its calculated uptake is within tenfold on the two by all 3 methods. It's over 1 s⁻¹ on both by all 3 methods. Its binding on TiO₂ has these doubts. The bound molecule has a bond far longer than in the gas (Ti–Cl, by 22%), so it's only loosely called whole. Its reaction on TiO₂ has these doubts. One of its bonds parts where no saddle was located, so its saddle is that of another stage.", "r²SCAN+rVV10": 0.0, "rev-vdW-DF2": 0.0, "optB88-vdW": 0.0}], "agreement": {"margin": 1.0, "all methods": {"on_each_member's_sign": {"agree": 0, "disagree": 0, "too_close_to_tell": 8}, "on_each_pair's_order": {"agree": 0, "disagree": 0, "too_close_to_tell": 28}}, "rev-vdW-DF2 against r²SCAN+rVV10": {"on_each_member's_sign": {"agree": 0, "disagree": 0, "too_close_to_tell": 8}, "on_each_pair's_order": {"agree": 0, "disagree": 0, "too_close_to_tell": 28}, "mean_difference": -0.213, "mean_absolute_difference_as_percent_of_the_mean_size": null, "mean_absolute_difference_in_changes_between_members_as_percent_of_their_mean_size": null}, "optB88-vdW against r²SCAN+rVV10": {"on_each_member's_sign": {"agree": 0, "disagree": 0, "too_close_to_tell": 8}, "on_each_pair's_order": {"agree": 0, "disagree": 0, "too_close_to_tell": 28}, "mean_difference": 0.0625, "mean_absolute_difference_as_percent_of_the_mean_size": null, "mean_absolute_difference_in_changes_between_members_as_percent_of_their_mean_size": null}}}, {"quantity": "the precursor's binding energy on the first clean surface less that on the second, in eV, which is negative where the first binds it more strongly", "methods_and_checks": ["Plane-wave PAW DFT, on periodic slabs. Learned potentials quenched any glass and proposed the poses and paths, and r²SCAN+rVV10 refined the lowest, so it gives the structures, bond lengths and charges. The other functionals' energies are single points on those structures, with hybrids only where the slab has a gap. A lower pose or path may exist, and only a few sorts of first reaction were searched. This method's transition states missed our check against measurements: r²SCAN+rVV10 put 18 of 19, mostly of small molecules on silicon and metals, lower against the gas than experiments do, and was off by 0.38 eV on average (76% of their mean size, or 3.7 decades in a rate at 250 °C), and rev-vdW-DF2 by 0.30 eV (59%). A second check judged r²SCAN+rVV10's mean errors by pass marks that we fixed beforehand. Its measurements are mostly of small molecules, and its desorptions mostly of weakly bound ones, near 200 K. The 55 free-energy barriers to desorption from metals were 22% off, mostly too high, which passes, but is no better than guessing one value for all (rev-vdW-DF2 was 30% off, mostly too low, and misses). Without Au and Ag r²SCAN+rVV10's error is 32%, which would miss. The 31 on bare oxides and graphite were 18% off, which passes (rev-vdW-DF2 was 29% off, and misses). The 20 prefactors of desorption were 1.5 decades off, mostly too high, which only just passes, but is no better than guessing one value for all. The 16 free-energy barriers to a first reaction on metals were 26% off, mostly too low, which misses (rev-vdW-DF2 was 26% off, mostly too low, and misses). The 14 free-energy barriers to a layer's decomposition on metals were 51% off, mostly too high, which misses, and is no better than guessing one value for all (rev-vdW-DF2 was 50% off, and misses). The worst was four times too high, in a perfect layer that left its fragments no free site, and 3 more layers gave no value. The 10 chances that a precursor reacts at a collision were 4.2 decades off, too high in 8, which misses, and is no better than guessing one value for all (rev-vdW-DF2 was 4.0 decades off, too high in 8, and misses). About half of those references are our estimates from the dose that saturates a face, whereas the calculation is for its best site. The 12 chances that H₂ or CH₄ reacts at a collision with a metal were 1.6 decades off, too high in 12, which passes (rev-vdW-DF2 was 1.0 decades off, too high in 10, and passes). The 43 full layers' densities were 27% off, which misses. On metals the outcome was right for 42 of 43 molecules that react on heating, and 18 of 27 that leave whole, which misses. Another 5 of its slowest cases hadn't ended. No rate was checked for a precursor of Mo, Ru or Hf, on a native oxide, or for any precursor on a layer. These are calculated steps on ideal slabs, and no forecast of whether or where a film grows, even where the methods agree. A rule that we built on such steps called 22 of 50 published cases of selective deposition rightly (44%), where always saying “no selectivity” gets 25."], "members": [{"member": "Cu₂O(100) with 5.6 bridging OH per nm² (a model of copper's native oxide)", "note": "Its binding on oxidised Cu has these doubts. The face has rearranged under the bound molecule, in that 1 of its Cu–O bonds parted. The binding includes that, and no barrier to it was searched for. Its binding on TiO₂ has these doubts. The bound molecule has a bond far longer than in the gas (Ti–Cl, by 22%), so it's only loosely called whole.", "r²SCAN+rVV10": 0.24, "rev-vdW-DF2": 0.29, "optB88-vdW": 0.34, "HSE06-D3(BJ)": 0.56}, {"member": "TiN(111), with a full layer of O in the places of the next N, and H on one O in three", "note": "Its binding on TiO₂ has these doubts. The bound molecule has a bond far longer than in the gas (Ti–Cl, by 22%), so it's only loosely called whole. Our oxidised TiN ends in a closed, ordered layer, in which each O is bonded to three Ti, with no terminal OH or open Ti. In r²SCAN+rVV10 at 250 °C, eight inhibitors reacted 3 to 26 decades more slowly on it than on our amorphous TiO₂, so a real, disordered oxide on TiN may be far more reactive.", "r²SCAN+rVV10": 0.65, "rev-vdW-DF2": 0.5, "optB88-vdW": 0.52}, {"member": "a disordered RuO₂ layer on Ru(0001), with 3.8 OH per nm² (a model of ruthenium's native oxide)", "note": "Its binding on TiO₂ has these doubts. The bound molecule has a bond far longer than in the gas (Ti–Cl, by 22%), so it's only loosely called whole.", "r²SCAN+rVV10": -0.64, "rev-vdW-DF2": -0.78, "optB88-vdW": -0.73}, {"member": "bare Co(0001)", "note": "Its binding on TiO₂ has these doubts. The bound molecule has a bond far longer than in the gas (Ti–Cl, by 22%), so it's only loosely called whole.", "r²SCAN+rVV10": -1.13, "rev-vdW-DF2": -1.13, "optB88-vdW": -0.9}, {"member": "bare Mo(110)", "note": "Its binding on Mo(110) has these doubts. The bound molecule has a bond far longer than in the gas (Ti–Cl, by 23%), so it's only loosely called whole. Its binding on TiO₂ has these doubts. The bound molecule has a bond far longer than in the gas (Ti–Cl, by 22%), so it's only loosely called whole.", "r²SCAN+rVV10": -2.46, "rev-vdW-DF2": -2.39, "optB88-vdW": -2.13}, {"member": "bare Ru(0001)", "note": "Its binding on TiO₂ has these doubts. The bound molecule has a bond far longer than in the gas (Ti–Cl, by 22%), so it's only loosely called whole.", "r²SCAN+rVV10": -1.97, "rev-vdW-DF2": -1.73, "optB88-vdW": -1.46}, {"member": "bare TiN(100)", "note": "Its binding on TiO₂ has these doubts. The bound molecule has a bond far longer than in the gas (Ti–Cl, by 22%), so it's only loosely called whole.", "r²SCAN+rVV10": -2.83, "rev-vdW-DF2": -2.61, "optB88-vdW": -2.58}, {"member": "bare W(110)", "note": "Its binding on TiO₂ has these doubts. The bound molecule has a bond far longer than in the gas (Ti–Cl, by 22%), so it's only loosely called whole.", "r²SCAN+rVV10": -2.22, "rev-vdW-DF2": -2.17, "optB88-vdW": -1.88}], "agreement": {"margin": 0.05, "all methods": {"on_each_member's_sign": {"agree": 8, "disagree": 0}, "on_each_pair's_order": {"agree": 28, "disagree": 0}}, "rev-vdW-DF2 against r²SCAN+rVV10": {"on_each_member's_sign": {"agree": 8, "disagree": 0}, "on_each_pair's_order": {"agree": 28, "disagree": 0}, "mean_difference": 0.0425, "mean_absolute_difference_as_percent_of_the_mean_size": 7.6, "mean_absolute_difference_in_changes_between_members_as_percent_of_their_mean_size": 10.9}, "optB88-vdW against r²SCAN+rVV10": {"on_each_member's_sign": {"agree": 8, "disagree": 0}, "on_each_pair's_order": {"agree": 28, "disagree": 0}, "mean_difference": 0.193, "mean_absolute_difference_as_percent_of_the_mean_size": 16.3, "mean_absolute_difference_in_changes_between_members_as_percent_of_their_mean_size": 16.9}}}]}